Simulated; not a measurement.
{"formula": "CsRb2NpF8", "space_group": "I-4m2", "property": "Mössbauer parameters", "of": {"nucleus": "237Np"}, "method": {"name": "r²SCAN", "program": "dft", "known_error": "In our tests its isomer shifts missed 6 measured ones by 6 mm/s on average, of a range of 92."}, "notes": ["The parameters are for atoms at rest. They are calculated with harder PAW data than usual. Velocities are for the γ ray of 59.54 keV. They are calculated without the U, on the structure and in the magnetic order that r²SCAN+U gave. The coupling is eQVzz, for the ground level's tabulated quadrupole moment Q of +3886 mb (Stone, IAEA, INDC(NDS)-0833, 2021).", "The isomer shift is against NpAl₂, from the density at the nucleus by a straight line that is fitted to the measured shifts of 6 sites. So few sites, of which only one is in a metal, make the known error itself unsure. The one of Np(VI) was missed by 16 mm/s when it was left out of the fit. We haven't compared this nucleus's calculated couplings with measured ones.", "Spin–orbit coupling is left out, which can move the gradients at and beside Np. In our tests it moved some heavy elements' by next to nothing, and Bi's in Bi₂Se₃ by over half.", "The gradients are those of the magnetic state, whose order, uneven filling of the orbitals or slight distortion can give a site a gradient or an asymmetry that the structure's symmetry forbids.", "The remaining notes are on the crystal's structure and ground state.", "The ground state's moments on neptunium are the spins alone, without the orbital moments that spin–orbit coupling brings. The real moments on neptunium, and their order, may be quite different, or they may vanish.", "r²SCAN+U can choose the wrong magnetic order, or give one to a crystal that really has none."], "caution": "The crystal's structure or ground state is in some doubt; see the notes after the results.", "structure": {"cell": {"a": 6.206, "c": 12.552}, "sites": [["Cs", "2a", 0, 0, 0], ["Rb", "2b", 0, 0, 0.5], ["Rb", "2c", 0, 0.5, 0.25], ["Np", "2d", 0, 0.5, 0.75], ["F", "16j", 0.202, 0.2926, 0.6497]], "relaxed_in": "r²SCAN+U (U = 1 eV on Np)", "starting_structure": "a calculated one from the Alexandria database"}, "values": {"sites": {"Np": {"isomer_shift_mm_per_s": -35, "quadrupole_coupling_mm_per_s": null}}}, "ground_state": {"method": "r²SCAN+U", "program": "dft", "energy_above_hull_meV_per_atom": 6, "magnetic_order": "ferromagnetic", "kind_of_order_is_decided_in_this_method": false}, "notes_on_the_results": {"notes": ["At Np the calculation gives a quadrupole coupling eQVzz of −36.11 mm/s, from Vzz = −18.5 along c and η = 0, with Vzz in 10²¹ V/m².", "No quadrupole coupling is given as a value, since the f shell may be partly filled, and this calculation can't be relied on for which of its orbitals are filled.", "No hyperfine field is given, since at Np it usually comes mostly from the 5f electrons' orbital moment, which needs spin–orbit coupling.", "The remaining notes are on the crystal's structure and ground state.", "The magnetic order is undecided, since the lowest states are too close to rank with confidence.", "The electrons with a U may settle in several states, and this is the lowest that a search found in this cell."]}, "run_times": {"this_property": ["r²SCAN single point, 2 runs (12 atoms, spin-polarised): 18 s (36 k-points) and 35 s (147 k-points) on 4 vCPUs (Intel Xeon).", "r²SCAN single point with electric field gradients (12 atoms, 147 k-points, spin-polarised, 800 eV cutoff): 94 s on 4 vCPUs (Intel Xeon).", "Together these used 9.8 vCPU-minutes."]}}